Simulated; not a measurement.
{"formula": "Sc4CoSe", "space_group": "Pnma", "property": "electric field gradients and quadrupole couplings", "method": {"name": "r²SCAN", "program": "dft", "known_error": "In our tests on 74 crystals, none a known magnet or with a U, 83 quadrupole couplings lay typically 10% from the measured ones, but small ones can be far off, and in four salts with nearly degenerate d orbitals Fe's Mössbauer splittings were mostly 1.6 to 3 times too large."}, "notes": ["The gradients are for atoms at rest. Vzz is the tensor's principal value of largest size. A coupling is the size of eQVzz/h, for the isotope's tabulated quadrupole moment Q (Stone, IAEA, INDC(NDS)-0833, 2021). A site's number counts its element's sites in the structure's order.", "The gradients are those of the magnetic state, whose order, uneven filling of the orbitals or slight distortion can give a site a gradient or an asymmetry that the structure's symmetry forbids. Where it makes a site's atoms differ, the largest is given. An NQR line leaves out the hyperfine field of that order, which would split it."], "caution": "Some of these results are doubtful; see the notes after them.", "values": {"sites": {"Sc1": {"Vzz_1e21_V_per_m2": 2.39, "asymmetry": 0.38, "Vzz_axis": "towards a neighbouring Se", "isotope": "45Sc", "quadrupole_coupling_size_MHz": 12.7, "highest_NQR_line_MHz": 2.68}, "Sc2": {"Vzz_1e21_V_per_m2": -2.43, "asymmetry": 0.58, "Vzz_axis": "at 79° to its shortest bond (to Se)", "isotope": "45Sc", "quadrupole_coupling_size_MHz": 12.9, "highest_NQR_line_MHz": 2.67}, "Sc3": {"Vzz_1e21_V_per_m2": 3.14, "asymmetry": 0.93, "Vzz_axis": "at 61° to its shortest bond (to Co)", "isotope": "45Sc", "quadrupole_coupling_size_MHz": 16.7, "highest_NQR_line_MHz": 3.24}, "Sc4": {"Vzz_1e21_V_per_m2": -3.73, "asymmetry": 0.65, "Vzz_axis": "along b", "isotope": "45Sc", "quadrupole_coupling_size_MHz": 19.8, "highest_NQR_line_MHz": 4.05}, "Co": {"Vzz_1e21_V_per_m2": 4.64, "asymmetry": 0.31, "isotope": "59Co", "quadrupole_coupling_size_MHz": 47.1, "highest_NQR_line_MHz": 9.99}, "Se": {"Vzz_1e21_V_per_m2": -5.52, "asymmetry": 0.62}}}, "structure": {"cell": {"a": 7.28, "b": 3.672, "c": 17.396}, "sites": [["Sc", "4c", 0.0006, 0.25, 0.0687], ["Sc", "4c", 0.0422, 0.25, 0.7836], ["Sc", "4c", 0.1388, 0.25, 0.5492], ["Sc", "4c", 0.1425, 0.25, 0.3517], ["Co", "4c", 0.255, 0.25, 0.9474], ["Se", "4c", 0.2577, 0.25, 0.1918]], "relaxed_in": "r²SCAN", "starting_structure": "a calculated one from the Alexandria database"}, "ground_state": {"method": "r²SCAN", "program": "dft", "energy_above_hull_meV_per_atom": 56, "magnetic_order": "antiferromagnetic", "kind_of_order_is_decided_in_this_method": false}, "notes_on_the_results": {"notes": ["At Co and Se, a coarser mesh of k-points may change the gradient by up to a quarter, or by 0.04 × 10²¹ V/m² where it is small.", "Where the asymmetry is near 1, Vzz's sign and axis say little.", "The remaining notes are on the crystal's structure and ground state.", "The magnetic order is undecided, since the lowest states are too close to rank with confidence. DFT often gives a metal weak moments that the real one lacks, so this one's may not be real."]}, "run_times": {"this_property": ["r²SCAN single point with electric field gradients, 2 runs (24 atoms, spin-polarised): 14 min (200 k-points) and 24 min (420 k-points) on 16 vCPUs (Intel Xeon)."]}}